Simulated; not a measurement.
{"formula": "La2Pt4InAl3", "space_group": "P-4m2", "property": "orbital make-up of the electronic states", "method": {"name": "r²SCAN, with Löwdin's projections of the states", "program": "our DFT code", "known_error": "In our tests on 61 crystals, our DFT code and VASP agreed within 0.05 eV on a centre and 1 point on a share nine times in ten, but another choice of orbitals often changes a share by 10 to 60% of itself, and typically moves a centre by 0.1 eV, or by 0.3 for an early metal's d and 0.7 for a metal's p."}, "notes": ["Our DFT code projects the states on free atoms' orbitals, made orthogonal by Löwdin's method, and our own script averages over energy, so counts and shares are approximate.", "A shell's centre is the mean energy of the middle 80% of its filled states, over all its element's atoms, and its marks are the means around their 10% and 90% points. Its count includes its share of the bonds, so a formally empty shell has one too.", "Energies are from the Fermi level, and states are counted down to −12 eV, or −17 for La 5d, In 5s, In 5p and Al 3p. A shell may have gaps between its marks, so its centre is a mean and needn't be a level. Weight in a distant band can pull a mark far out, and the centre too.", "Densities of states are of both spins, and are converged to about 5%, except beside narrow peaks and in dips. Those at the Fermi level are averaged over about 0.1 eV, so beside a steep edge they take in its tail.", "The rest of the states lies in shells that aren't named, such as most elements' outer s, or in no orbital, as between the atoms. Most metals' empty p shells aren't projected on, so their neighbours' counts and shares take in part of that weight.", "The d shell of La is wide enough to take in part of the neighbours' states, so its weight in the filled states and at the Fermi level can be too high.", "The f shell of La is empty in the free atom, so its count is mixed in from other states, and its weight in the filled states and at the Fermi level depends much on the projection.", "These states are calculated without spin–orbit coupling, which would split In 5p and Pt 5d."], "values": {"filled_shells": {"La 5d": {"electrons_per_atom": 2.0, "centre_eV": -2.67, "lower_mark_eV": -6.4, "upper_mark_eV": -0.2}, "La 4f": {"electrons_per_atom": 0.2, "centre_eV": -2.11, "lower_mark_eV": -4.7, "upper_mark_eV": -0.2}, "Pt 5d": {"electrons_per_atom": 9.0, "centre_eV": -3.64, "lower_mark_eV": -5.1, "upper_mark_eV": -2.3}, "In 5s": {"electrons_per_atom": 1.1, "centre_eV": -6.07, "lower_mark_eV": -8.5, "upper_mark_eV": -1.5}, "In 5p": {"electrons_per_atom": 2.1, "centre_eV": -3.2, "lower_mark_eV": -6.8, "upper_mark_eV": -0.3}, "Al 3p": {"electrons_per_atom": 2.1, "centre_eV": -3.21, "lower_mark_eV": -6.4, "upper_mark_eV": -0.4}}, "states_at_the_fermi_level_per_eV_per_atom": 0.67, "mean_states_per_eV_per_atom_in_ranges_from_the_fermi_level": {"−1.5 to 0 eV": 0.46, "−0.3 to 0 eV": 0.72, "0 to 0.3 eV": 0.59, "0 to 1.5 eV": 0.49}, "shares_at_the_fermi_level_percent": {"La 5d": 28, "Al 3p": 27, "Pt 5d": 19, "In 5p": 10, "La 4f": 3, "In 5s": 1, "the rest": 13}, "states_at_the_fermi_level_per_eV_per_atom_of_its_element": {"La 5d": 0.92, "La 4f": 0.11, "Pt 5d": 0.31, "In 5s": 0.044, "In 5p": 0.66, "Al 3p": 0.6}}, "structure": {"cell": {"a": 4.42, "c": 10.39}, "sites": [["La", "2g", 0, 0.5, 0.2444], ["Pt", "1a", 0, 0, 0], ["Pt", "1b", 0.5, 0.5, 0], ["Pt", "2g", 0, 0.5, 0.6455], ["In", "1c", 0.5, 0.5, 0.5], ["Al", "1d", 0, 0, 0.5], ["Al", "2g", 0, 0.5, 0.8823]], "relaxed_in": "r²SCAN", "starting_structure": "a calculated one from the Alexandria database"}, "ground_state": {"method": "r²SCAN", "program": "our DFT code", "energy_above_hull_meV_per_atom": 36, "magnetic_order": "none"}, "notes_on_the_results": {"notes": ["Within 1.5 eV of the Fermi level the density of states, per eV and atom and averaged over about 0.1 eV, is highest (0.74) at −0.15 eV. Within 1.5 eV of the Fermi level it is lowest (0.22) at −1.35 eV."]}, "run_times": {"this_property": ["Our DFT code, r²SCAN single point with density of states (10 atoms, 256 k-points, 1,575-point k-mesh for the density of states): 31 s on 16 vCPUs (AMD EPYC)."]}}